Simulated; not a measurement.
{"formula": "KTl2InBr4", "space_group": "P2/m", "property": "Bader charges", "method": {"name": "r²SCAN+rVV10, with Bader's analysis of the density", "program": "our DFT code", "known_error": "In our tests on over 100 crystals, our DFT code's and VASP's mean charges of an element differed by 0.01 e in the median, and by about 0.3 e at most, in perchlorates, where our DFT code's match a calculation with all the electrons."}, "notes": ["A Bader charge is not an oxidation state: in a salt it's usually smaller, and in an alloy it also counts how the atoms share the space.", "Our own script averages the atoms' charges, and gives any maximum of the density on a bond between two like atoms of a non-metal or metalloid to those atoms.", "The values leave out spin–orbit coupling.", "The remaining notes are on the crystal's structure and ground state.", "Without spin–orbit coupling, the gap in r²SCAN+rVV10 of a halide of Tl or Pb is typically about 10% too narrow.", "With spin–orbit coupling a gap in r²SCAN+rVV10 is usually too narrow, so it needn't be nearer the real one than the gap without."], "values": {"mean_charges_e": {"K": 0.84, "Tl": 0.67, "In": 0.72, "Br": -0.72}, "mean_basin_volumes_Å3": {"K": 21.7, "Tl": 33.1, "In": 31.6, "Br": 41.2}}, "structure": {"cell": {"a": 8.051, "b": 4.635, "c": 8.071, "beta": 109.27}, "sites": [["K", "1a", 0, 0, 0], ["Tl", "1e", 0.5, 0.5, 0], ["Tl", "1g", 0.5, 0, 0.5], ["In", "1f", 0, 0.5, 0.5], ["Br", "2m", 0.2455, 0, 0.7512], ["Br", "2n", 0.2441, 0.5, 0.2459]], "relaxed_in": "r²SCAN+rVV10", "starting_structure": "a calculated one from the Alexandria database"}, "ground_state": {"method": "r²SCAN+rVV10", "program": "our DFT code", "energy_above_hull_meV_per_atom": 36, "magnetic_order": "none"}, "run_times": {"this_property": ["Our DFT code, r²SCAN+rVV10 single point with Bader charges (8 atoms, 128 k-points): 16 s on 4 vCPUs (AMD EPYC)."]}}